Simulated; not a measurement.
{"formula": "Ru6Al5As", "space_group": "Immm", "property": "plasma frequency and Fermi velocity", "method": {"name": "r²SCAN", "program": "The DFT code and BoltzTraP2 26.3.1", "known_error": "In our tests on 28 metals, its plasma frequencies missed the measured ones by 13% in the median and were mostly too high, most of all in the magnets Fe and FeSn, at 1.7 and 2.6 times the measured."}, "notes": ["BoltzTraP2 interpolated the bands from 4232 irreducible k-points. The sums over the Fermi surface are at 300 K, without spin–orbit coupling. The plasma frequency is Drude's, unscreened. All electrons are taken to have one mean free path λ, which isn't calculated. Correlations that make electrons heavier are left out."], "structure": {"cell": {"a": 4.215, "b": 5.972, "c": 12.65}, "sites": [["Ru", "4g", 0, 0.26, 0], ["Ru", "8l", 0, 0.2453, 0.3371], ["Al", "2b", 0, 0.5, 0.5], ["Al", "4i", 0, 0, 0.1655], ["Al", "4j", 0.5, 0, 0.3243], ["As", "2c", 0.5, 0.5, 0]], "relaxed_in": "r²SCAN", "starting_structure": "a calculated one from the Alexandria database"}, "values": {"plasma_frequency_eV": 5.69, "rms_fermi_velocity_1e5_m_per_s": 5.13, "resistivity_times_mean_free_path_1e-16_ohm_m2": 9.13, "lowest_plasma_frequency_eV": 4.91, "highest_plasma_frequency_eV": 6.08, "resistivity_times_mean_free_path_along_best_axis_1e-16_ohm_m2": 8.08, "resistivity_times_mean_free_path_along_worst_axis_1e-16_ohm_m2": 11.3}, "ground_state": {"method": "r²SCAN", "program": "dft", "energy_above_hull_meV_per_atom": 0, "magnetic_order": "none"}, "notes_on_the_results": {"notes": ["The plasma frequency is 6.08 eV along b, 6.01 along a and 4.91 along c, with a root mean square of 5.69. On their own k-mesh, these sums have 0.62 states per eV and atom at the Fermi level.", "The resistivity times λ is 8.08 × 10⁻¹⁶ Ω m² along b, 8.60 along a and 11.3 along c, with a harmonic mean of 9.13."]}, "run_times": {"this_property": ["r²SCAN single point with band energies, 13 runs (12 atoms, 320 k-points): from 10 s (bands at 93 k-points) to 32 s (bands at 1,058 k-points) on 16 vCPUs (AMD EPYC), summing to 4.3 min.", "BoltzTraP2, band interpolation and Boltzmann transport, 4 runs (12 atoms, 8 bands): from 9 s (93 irreducible k-points) to 20 s (1,513 irreducible k-points) on 4 vCPUs (AMD EPYC), summing to 53 s.", "BoltzTraP2, band interpolation and Boltzmann transport (12 atoms, 8 bands, 4,232 irreducible k-points): 68 s on 32 vCPUs (AMD EPYC).", "Together these used 1.8 vCPU-hours."]}}